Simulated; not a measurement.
{"material": "HfO2 with Sn on 6.25% of the cation sites, as a (111) film at +2% biaxial strain", "series": ["HfO2 with 2 X on cation sites, in a cell of 32 formula units, as a (111) film at +2% strain: the element X changes", "Fluorite oxides with 2 Sn on cation sites, in a cell of 32 formula units, as a (111) film at +2% strain: the host changes", "HfO2 with 2 Sn on cation sites, in a cell of 32 formula units, as a (111) film: the strain changes"], "method": "Plane-wave PAW DFT in our DFT code, with static nuclei, in a neutral periodic cell of 32 formula units, Hf30Sn2O64. Structures were searched with the learned potential PET-MAD, which also proposed the steps, and relaxed on r²SCAN+rVV10's forces at the k-point (¼, ¼, ¼). Values in r²SCAN, PBEsol and LDA are each relaxed again in that functional, on its own lattice, and HSE06's are single points on the r²SCAN+rVV10 structures. Energies, gaps and charges are taken on four k-points that include Γ, after a search for lower electronic states, which also tries spin in the main method, and in the others if the gap is narrow. A gap is between the last filled and the first empty level there, a defect's included. The smooth cutoff is centred at 570 eV, or 510 eV in HSE06. The film is a bulk cell with no surfaces, whose plane is held at this strain from the same composition's stress-free polar phase (positive is tensile). It can stretch and shear out of that plane. The polar phase's long axis is a, its polar and spacer layers alternate along b, and its polar axis is c. Space groups are those of the pure oxides. Each phase was tested for a plateau by relaxing its atoms further, towards 0.001 eV/Å, and then its cell if they moved, and any fall of over 0.5 meV per formula unit was kept. The cations are in one fixed quasi-random arrangement. Coordinations are Hoppe's effective ones, with their weighted bond lengths. The search for the tetragonal phase leans against forms in which Hf and Zr lose their eighth bond, and of two searches for a sevenfold phase, one that keeps it whole is preferred to one that half collapses. Each rival phase is clamped to the same plane, in the lowest of the orientations that fit it best. The polar phase has the film's named orientation, and is listed again in its own lowest one, which is the fair match for its rivals. Lattices are in the first one's axes. The orientations that are tried follow the pure phase's shape and symmetry, so with dopants or vacancies an untried one can lie lower. The other methods keep the main one's orientations, which needn't be their lowest, as the functionals differ in how far they favour a denser one. A phase that wasn't found may last in an orientation that fits less well. Two cells' levels are lined up by the mean electrostatic potential at their O atoms. There is no vibrational, surface or interface energy.", "known_errors": ["The checks against measurements give mean differences, for r²SCAN+rVV10 unless another method is named. Our marks were set beforehand. A value's is in brackets, and changes between compositions or stresses have to be within 50% of their size, with 80% going the right way.", "The polar phase's lattice constants, against measured ones of HfO2 with Ce, Y or Zr and of ZrO2: 0.6% off on 16 values (mark 1%). This met our marks.", "The HSE06 gap, against a film of Hf0.5Zr0.5O2: 6% too high on 1 value (mark 10%). This met our marks.", "The tetragonal phase's energy over the monoclinic's at 0 K, against the heats of that change in hot HfO2 and ZrO2: 28% too high on 2 values (mark 30%); the change is 98% off. This missed our marks.", "Whether the dopants with which one lab found a high remanent polarisation (Y, La, Sr, Ba, Nd, Sm and Er) favour polar over monoclinic HfO2, at 6.25%, more than those with a low one (Al, Ga, In, Mg, Co and Ni): 42 of 42 pairs go the right way. This met our marks. The order within either group wasn't tested.", "Which way HfO2's phases move with more Y, Sr, Ba, Mg or Ce, against experiment: 5 of 6 go the right way. This met our marks. The wrong one is Mg's.", "Other dopants weren't checked, nor the effects of vacancies or strain.", "VASP's r²SCAN+rVV10 differs by 6% on 23 energies (of 36 meV per formula unit on average).", "In undoped crystals, on 33 energies (of 47 meV per formula unit on average), the differences from the RPA are 6% for r²SCAN+rVV10, 33% for r²SCAN, 13% for PBEsol, 35% for LDA and 50% for HSE06.", "A doped cell's stress-free phases are searched twice, the second time harder. So a lower form may remain.", "Another quasi-random arrangement of the dopants changed 84 energies between phases by 24% on average, and 28 meV per formula unit at most."], "doubts": ["Some of these results are doubtful; see the notes after them."], "energy_over_the_polar_phase_meV_per_formula_unit": {"monoclinic (P2₁/c)": {"r²SCAN+rVV10": -7.8, "r²SCAN": -11.1, "PBEsol": -14.7, "LDA": -11.3, "HSE06": 4.9, "methods_agree_on_the_sign": "no"}, "antipolar orthorhombic (Pbca)": {"r²SCAN+rVV10": -1.7, "r²SCAN": 6.4, "PBEsol": 0.0, "LDA": -4.6, "HSE06": 7.0, "methods_agree_on_the_sign": "no"}, "tetragonal (P4₂/nmc)": {"r²SCAN+rVV10": 45.8, "r²SCAN": 42.4, "PBEsol": 40.3, "LDA": 40.9, "HSE06": 43.6, "methods_agree_on_the_sign": "yes"}, "non-polar orthorhombic (Pbcn)": {"r²SCAN+rVV10": 34.8, "r²SCAN": 0.9, "PBEsol": 34.4, "HSE06": -10.4, "methods_agree_on_the_sign": "no among these, but there is no value in LDA"}, "best-oriented polar": {"r²SCAN+rVV10": 0.0, "r²SCAN": 0.0, "PBEsol": 0.0, "LDA": 0.0, "HSE06": 0.0, "methods_agree_on_the_sign": "too close to tell"}}, "lowest_of_these": {"r²SCAN+rVV10": "monoclinic", "r²SCAN": "monoclinic", "PBEsol": "monoclinic", "LDA": "monoclinic", "HSE06": "Pbcn"}, "changes": {"from": "HfO2 with Sn on 6.25% of the cation sites, as a (111) film at 0% biaxial strain", "the monoclinic (P2₁/c) phase's energy over that of the polar phase in the film's named orientation, in meV per formula unit": {"methods_agree_on_the_sign": "no", "note": "In the other case a cell that this rests on has partly collapsed towards another phase or variant."}, "the antipolar orthorhombic (Pbca) phase's energy over that of the polar phase in the film's named orientation, in meV per formula unit": {"r²SCAN+rVV10": 15.9, "r²SCAN": 19.2, "PBEsol": 14.6, "LDA": 12.5, "HSE06": 18.8, "methods_agree_on_the_sign": "yes"}, "the tetragonal (P4₂/nmc) phase's energy over that of the polar phase in the film's named orientation, in meV per formula unit": {"r²SCAN+rVV10": -27.1, "r²SCAN": -27.6, "PBEsol": -26.6, "LDA": -24.7, "methods_agree_on_the_sign": "yes"}, "the best-oriented polar phase's energy over that of the polar phase in the film's named orientation, in meV per formula unit": {"r²SCAN+rVV10": 0.0, "r²SCAN": 0.0, "PBEsol": 0.0, "LDA": 0.0, "HSE06": 0.0, "methods_agree_on_the_sign": "too close to tell"}, "the polar phase's gap, in eV": {"r²SCAN+rVV10": 0.0, "r²SCAN": 0.08, "PBEsol": 0.0, "LDA": -0.07, "HSE06": 0.0, "methods_agree_on_the_sign": "no"}, "the polar phase's last filled and first empty levels, in eV": {"HSE06": [-0.01, -0.01]}}, "phases": {"polar orthorhombic (Pca2₁)": {"search": "PET-MAD relaxed 17 starts, of which 17 kept this phase, and r²SCAN+rVV10 refined 1.", "r²SCAN+rVV10": {"a_b_c_A": [5.296, 5.053, 5.076], "angles_deg": [91.5, 91.3, 91.2], "volume_per_cation_site_A3": 33.92, "by_element": {"Sn": {"coordination": 6.1, "bond_A": 2.098, "bader_charge_e": 2.58}, "Hf": {"coordination": 6.6, "bond_A": 2.138, "bader_charge_e": 2.74}, "O": {"coordination": 3.3, "bond_A": 2.136, "bader_charge_e": -1.36}}, "mean_anion_shifts_from_fluorite_A": {"tetragonal_along_a": 0.371, "polar_along_c": 0.251, "antipolar_along_c": 0.271}, "mean_stress_in_the_plane_GPa": 6.2, "rms_shift_from_the_pure_phase_A": 0.07}, "r²SCAN": {"a_b_c_A": [5.32, 5.064, 5.091], "angles_deg": [91.6, 91.2, 91.1]}, "PBEsol": {"a_b_c_A": [5.293, 5.054, 5.075], "angles_deg": [91.5, 91.3, 91.2]}, "LDA": {"a_b_c_A": [5.239, 5.015, 5.03], "angles_deg": [91.5, 91.4, 91.3]}, "gap_eV": {"r²SCAN+rVV10": 4.47, "r²SCAN": 4.54, "PBEsol": 3.76, "LDA": 3.75, "HSE06": 5.58}}, "monoclinic (P2₁/c)": {"search": "PET-MAD relaxed 23 starts, of which 21 kept this phase, and r²SCAN+rVV10 refined 4.", "r²SCAN+rVV10": {"a_b_c_A": [5.1, 5.294, 4.935], "angles_deg": [90.3, 95.3, 90.7], "volume_per_cation_site_A3": 33.17, "by_element": {"Sn": {"coordination": 6.6, "bond_A": 2.113, "bader_charge_e": 2.61}, "Hf": {"coordination": 6.7, "bond_A": 2.124, "bader_charge_e": 2.72}, "O": {"coordination": 3.4, "bond_A": 2.121, "bader_charge_e": -1.36}}, "mean_stress_in_the_plane_GPa": -2.4}, "r²SCAN": {"a_b_c_A": [5.124, 5.304, 4.95], "angles_deg": [90.4, 95.2, 90.7]}, "PBEsol": {"a_b_c_A": [5.101, 5.298, 4.932], "angles_deg": [90.3, 95.3, 90.6]}, "LDA": {"a_b_c_A": [5.049, 5.259, 4.889], "angles_deg": [90.3, 95.4, 90.6]}, "gap_eV": {"r²SCAN+rVV10": 4.54, "r²SCAN": 4.52, "PBEsol": 3.83, "LDA": 3.89, "HSE06": 5.63}, "last_filled_and_first_empty_levels'_shifts_from_the_polar_phase_eV": {"HSE06": [-0.13, -0.09]}}, "antipolar orthorhombic (Pbca)": {"search": "PET-MAD relaxed 22 starts, of which 22 kept this phase, and r²SCAN+rVV10 refined 3.", "r²SCAN+rVV10": {"a_b_c_A": [5.265, 5.045, 5.087], "angles_deg": [91.5, 91.5, 91.6], "volume_per_cation_site_A3": 33.74, "by_element": {"Sn": {"coordination": 6.8, "bond_A": 2.145, "bader_charge_e": 2.58}, "Hf": {"coordination": 6.8, "bond_A": 2.15, "bader_charge_e": 2.74}, "O": {"coordination": 3.5, "bond_A": 2.148, "bader_charge_e": -1.36}}, "mean_stress_in_the_plane_GPa": 8.8}, "r²SCAN": {"a_b_c_A": [5.279, 5.059, 5.102], "angles_deg": [91.5, 91.6, 91.7]}, "PBEsol": {"a_b_c_A": [5.265, 5.046, 5.085], "angles_deg": [91.5, 91.5, 91.6]}, "LDA": {"a_b_c_A": [5.221, 5.005, 5.04], "angles_deg": [91.5, 91.5, 91.6]}, "gap_eV": {"r²SCAN+rVV10": 4.29, "r²SCAN": 4.25, "PBEsol": 3.6, "LDA": 3.68, "HSE06": 5.39}, "last_filled_and_first_empty_levels'_shifts_from_the_polar_phase_eV": {"HSE06": [-0.05, -0.24]}}, "tetragonal (P4₂/nmc)": {"search": "PET-MAD relaxed 27 starts, of which 26 kept this phase, and r²SCAN+rVV10 refined 4.", "r²SCAN+rVV10": {"a_b_c_A": [5.214, 5.082, 5.079], "angles_deg": [91.2, 92.2, 91.8], "volume_per_cation_site_A3": 33.59, "by_element": {"Sn": {"coordination": 5.8, "bond_A": 2.057, "bader_charge_e": 2.6}, "Hf": {"coordination": 6.4, "bond_A": 2.125, "bader_charge_e": 2.74}, "O": {"coordination": 3.2, "bond_A": 2.123, "bader_charge_e": -1.36}}, "mean_stress_in_the_plane_GPa": 1.3, "rms_shift_from_the_pure_phase_A": 0.23, "share_of_Hf_and_Zr_with_eight_bonds_of_those_that_vacancies_allow": 0.53}, "r²SCAN": {"a_b_c_A": [5.235, 5.096, 5.089], "angles_deg": [91.2, 92.2, 91.8]}, "PBEsol": {"a_b_c_A": [5.203, 5.09, 5.076], "angles_deg": [91.1, 92.3, 91.8]}, "LDA": {"a_b_c_A": [5.151, 5.044, 5.038], "angles_deg": [91.1, 92.3, 92.0]}, "gap_eV": {"r²SCAN+rVV10": 4.86, "r²SCAN": 4.89, "PBEsol": 4.15, "LDA": 4.15, "HSE06": 5.99}, "last_filled_and_first_empty_levels'_shifts_from_the_polar_phase_eV": {"HSE06": [-0.05, 0.35]}}, "non-polar orthorhombic (Pbcn)": {"search": "PET-MAD relaxed 20 starts, of which 18 kept this phase, and r²SCAN+rVV10 refined 2.", "r²SCAN+rVV10": {"a_b_c_A": [5.541, 5.176, 4.989], "angles_deg": [91.1, 89.4, 87.2], "volume_per_cation_site_A3": 35.72, "by_element": {"Sn": {"coordination": 5.9, "bond_A": 2.063, "bader_charge_e": 2.61}, "Hf": {"coordination": 5.8, "bond_A": 2.085, "bader_charge_e": 2.74}, "O": {"coordination": 2.9, "bond_A": 2.084, "bader_charge_e": -1.37}}, "mean_stress_in_the_plane_GPa": 0.5}, "r²SCAN": {"a_b_c_A": [5.566, 5.192, 4.998], "angles_deg": [91.1, 89.4, 87.1]}, "PBEsol": {"a_b_c_A": [5.543, 5.175, 4.991], "angles_deg": [91.1, 89.3, 87.2]}, "gap_eV": {"r²SCAN+rVV10": 5.03, "r²SCAN": 5.0, "PBEsol": 4.3, "HSE06": 6.15}, "last_filled_and_first_empty_levels'_shifts_from_the_polar_phase_eV": {"HSE06": [-0.26, 0.31]}}, "best-oriented polar": {"search": "PET-MAD relaxed 21 starts, of which 21 kept this phase, and r²SCAN+rVV10 refined 2.", "r²SCAN+rVV10": {"a_b_c_A": [5.296, 5.053, 5.076], "angles_deg": [91.5, 91.3, 91.2], "volume_per_cation_site_A3": 33.92, "by_element": {"Sn": {"coordination": 6.1, "bond_A": 2.098, "bader_charge_e": 2.58}, "Hf": {"coordination": 6.6, "bond_A": 2.138, "bader_charge_e": 2.74}, "O": {"coordination": 3.3, "bond_A": 2.136, "bader_charge_e": -1.36}}, "mean_stress_in_the_plane_GPa": 6.2}, "r²SCAN": {"a_b_c_A": [5.32, 5.064, 5.091], "angles_deg": [91.6, 91.2, 91.1]}, "PBEsol": {"a_b_c_A": [5.293, 5.054, 5.075], "angles_deg": [91.5, 91.3, 91.2]}, "LDA": {"a_b_c_A": [5.239, 5.015, 5.03], "angles_deg": [91.5, 91.4, 91.3]}, "gap_eV": {"r²SCAN+rVV10": 4.47, "r²SCAN": 4.54, "PBEsol": 3.76, "LDA": 3.75, "HSE06": 5.58}, "last_filled_and_first_empty_levels'_shifts_from_the_polar_phase_eV": {"HSE06": [0.0, 0.0]}}}, "r²SCAN+rVV10_structure_of_the_polar_phase": {"cell_A": [[10.589, -0.128, -0.142], [-0.09, 10.104, -0.142], [-0.09, -0.128, 10.151]], "fractional_positions": {"Sn": "0.0241 0.0051 0.0062; 0.2260 0.5004 0.2585", "Hf": "0.0167 0.0103 0.4992; 0.9841 0.2397 0.2503; 0.9821 0.2413 0.7524; 0.0183 0.5109 0.9991; 0.0123 0.5086 0.5030; 0.9838 0.7415 0.2541; 0.9851 0.7444 0.7515; 0.2365 0.0059 0.2509; 0.2325 0.0058 0.7501; 0.2655 0.2452 0.9995; 0.2663 0.2398 0.5012; 0.2317 0.5066 0.7474; 0.2696 0.7394 0.9998; 0.2648 0.7416 0.4982; 0.5150 0.0113 0.9985; 0.5162 0.0094 0.4988; 0.4863 0.2449 0.2519; 0.4837 0.2439 0.7514; 0.5185 0.5118 0.9973; 0.5165 0.5090 0.4979; 0.4870 0.7430 0.2498; 0.4835 0.7422 0.7487; 0.7329 0.0061 0.2464; 0.7319 0.0069 0.7486; 0.7647 0.2430 0.9965; 0.7656 0.2411 0.4978; 0.7348 0.5050 0.2482; 0.7338 0.5080 0.7485; 0.7661 0.7451 0.9992; 0.7643 0.7430 0.4993", "O": "0.1397 0.1400 0.1261; 0.1151 0.1425 0.3750; 0.1378 0.1426 0.6267; 0.1095 0.1393 0.8761; 0.0666 0.4040 0.1752; 0.1802 0.4061 0.4339; 0.0640 0.4078 0.6769; 0.1816 0.4070 0.9240; 0.1456 0.6366 0.1271; 0.1114 0.6392 0.3764; 0.1361 0.6436 0.6258; 0.1145 0.6434 0.8756; 0.0689 0.9034 0.1790; 0.1819 0.9070 0.4266; 0.0659 0.9078 0.6745; 0.1834 0.9063 0.9272; 0.3884 0.1110 0.1246; 0.3662 0.1048 0.3758; 0.3866 0.1064 0.6244; 0.3614 0.1091 0.8750; 0.3183 0.3450 0.1790; 0.4301 0.3404 0.4277; 0.3173 0.3417 0.6787; 0.4311 0.3427 0.9276; 0.3983 0.6174 0.1146; 0.3615 0.6048 0.3661; 0.3856 0.6073 0.6182; 0.3648 0.6060 0.8695; 0.3203 0.8443 0.1772; 0.4305 0.8388 0.4278; 0.3164 0.8411 0.6770; 0.4306 0.8435 0.9232; 0.6396 0.1425 0.1236; 0.6144 0.1411 0.3728; 0.6374 0.1424 0.6237; 0.6096 0.1420 0.8734; 0.5679 0.4071 0.1732; 0.6803 0.4055 0.4244; 0.5659 0.4082 0.6745; 0.6828 0.4083 0.9234; 0.6445 0.6408 0.1241; 0.6132 0.6406 0.3731; 0.6372 0.6421 0.6236; 0.6145 0.6446 0.8730; 0.5675 0.9067 0.1721; 0.6806 0.9067 0.4240; 0.5654 0.9063 0.6731; 0.6817 0.9095 0.9266; 0.8894 0.1044 0.1168; 0.8650 0.1054 0.3706; 0.8866 0.1073 0.6198; 0.8560 0.1160 0.8669; 0.8192 0.3392 0.1778; 0.9302 0.3406 0.4258; 0.8173 0.3435 0.6750; 0.9309 0.3447 0.9272; 0.8910 0.6069 0.1245; 0.8626 0.6061 0.3759; 0.8854 0.6081 0.6251; 0.8649 0.6108 0.8750; 0.8192 0.8413 0.1792; 0.9307 0.8408 0.4289; 0.8173 0.8422 0.6779; 0.9309 0.8467 0.9269"}}, "notes_on_the_results": {"doubts": ["The cell that is listed as tetragonal is so only on average. It has distorted with the cell's own period, and only 53% of the Hf and Zr that could have eight bonds keep them. An undistorted tetragonal phase would lie higher.", "In LDA, the Pbcn phase relaxed to a structure nearer to the polar phase. It ended 0.05 Å rms from the pure polar phase, with 0 atoms over 0.7 Å from its sites, and 6% of the way to the Pbcn phase."]}, "run_times": ["one phase's search with PET-MAD, and its r²SCAN+rVV10 relaxations in our DFT code, 3 runs (96 atoms): 221 to 1,006 s each on 4 vCPUs (AMD EPYC).", "one phase's search with PET-MAD, and its r²SCAN+rVV10 relaxations in our DFT code, 7 runs (96 atoms): 161 to 696 s each on 8 vCPUs (AMD EPYC).", "tighter r²SCAN+rVV10 relaxations of the phases in our DFT code, 7 runs (96 atoms): 66 to 194 s each on 8 vCPUs (AMD EPYC 9755, Intel Xeon).", "one phase's r²SCAN+rVV10 relaxations in our DFT code as a clamped film, with starts and steps from PET-MAD, 6 runs (96 atoms): 177 to 926 s each on 8 vCPUs (AMD EPYC, AMD EPYC 9755, Intel Xeon).", "r²SCAN+rVV10 single points in our DFT code, with a search for lower electronic states and Bader charges (96 atoms): 2,913 s on 8 vCPUs (AMD EPYC 9755).", "the phases, bands and saddle relaxed again in r²SCAN, in our DFT code, with steps from PET-MAD (96 atoms): 2,333 s on 8 vCPUs (AMD EPYC 9755).", "tighter r²SCAN relaxations of the phases in our DFT code (96 atoms): 443 s on 8 vCPUs (AMD EPYC 9755).", "r²SCAN single points in our DFT code, with a search for lower electronic states (96 atoms): 1,303 s on 8 vCPUs (AMD EPYC 9755).", "the phases, bands and saddle relaxed again in PBEsol, in our DFT code, with steps from PET-MAD (96 atoms): 1,693 s on 8 vCPUs (AMD EPYC 9755).", "tighter PBEsol relaxations of the phases in our DFT code (96 atoms): 442 s on 8 vCPUs (AMD EPYC 9755).", "PBEsol single points in our DFT code, with a search for lower electronic states (96 atoms): 327 s on 8 vCPUs (AMD EPYC 9755).", "the phases, bands and saddle relaxed again in LDA, in our DFT code, with steps from PET-MAD (96 atoms): 2,023 s on 8 vCPUs (AMD EPYC 9755).", "tighter LDA relaxations of the phases in our DFT code (96 atoms): 214 s on 8 vCPUs (AMD EPYC 9755).", "LDA single points in our DFT code, with a search for lower electronic states (96 atoms): 234 s on 8 vCPUs (AMD EPYC 9755).", "HSE06 single points in our DFT code, with a search for lower electronic states, 2 runs (96 atoms): 84 to 100 s each on one H100."]}